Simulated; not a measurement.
{"formula": "Y6WO12", "space_group": "R-3", "property": "doping limits", "method": {"name": "r²SCAN supercells of the charged native defects, at one k-point, corrected for their size, and set against HSE06's band edges", "program": "VASP 6.6.1, with our DFT code for the band edges and the permittivity, and pydefect 0.10.1 for the correction", "known_error": "Where two crystals' limits differed by 0.75 eV or more, the one with the lower value had reached the higher measured carrier density in 26 of 26 p-type pairs, mostly against three oxides, and 36 of 47 n-type ones, and in wide gaps the limits can be too hopeful by 0.7 eV or more."}, "notes": ["The limits are from vacancies of Y, W and O; the vacancy of a whole WO₆ ion; interstitial Y, W and O; the antisites O on Y, O on W, Y on O, W on O, W on Y and Y on W. Net charges are in brackets, with any spin. With its electrons paired, each is taken at its usual charges, or, if it has none, at growing charges of both signs, up to one that is too great for it, and beyond 4 only as far as its ions' full charges lead. Unpaired electrons are tried where one of those states has a level for them. A listed state needn't be the defect's stable one anywhere in the gap, and at a high charge may include carriers that the host traps beside it. No molecular ion was calculated as an interstitial. The supercell has 76 atoms, and its images lie 9.8 Å apart. There, at one mean-value k-point, away from Γ, VASP relaxed 94 defect structures with PBEsol, and then, with r²SCAN, each defect's best at each charge that it held. A relaxation stops, often at its first step in the second functional, once it is predicted to gain under 4 meV more in the first or 8 meV in the second, and that gain is counted. One that runs out of steps may have up to 50 meV left. The size correction (after Kumagai and Oba) uses a static permittivity of 17 to 25 by axis.", "A limit is the Fermi level at which the first of these native defects costs nothing, and says nothing of whether a dopant dissolves or is shallow.", "The remaining notes are on the crystal's structure and ground state.", "In a wide-gap oxide of Ti, V, Nb, Ta, Mo or W, the gap in r²SCAN is typically 0 to 15% below the measured edge of absorption, by our tests."], "caution": "Some of these results are doubtful; see the notes after them.", "structure": {"cell": {"a": 9.762, "c": 9.324}, "sites": [["Y", "18f", 0.0419, 0.2545, 0.6439], ["W", "3a", 0, 0, 0], ["O", "18f", 0.0318, 0.2234, 0.4002], ["O", "18f", 0.0374, 0.1824, 0.8878]], "relaxed_in": "r²SCAN", "starting_structure": "a measured one from the Crystallography Open Database"}, "values": {"host_band_gap_eV": 4.53, "p_type_limit_above_valence_band_eV": 1.28, "n_type_limit_below_conduction_band_eV": 0.69, "growth_for_these_limits": "the best for each doping", "are_only_lower_bounds": true}, "ground_state": {"method": "r²SCAN", "program": "our DFT code", "energy_above_hull_meV_per_atom": 0, "magnetic_order": "none"}, "notes_on_the_results": {"notes": ["Aligned by the mean electrostatic potential, HSE06's valence-band top lies 0.75 eV below r²SCAN's, and its conduction-band bottom 0.39 eV above r²SCAN's, whose gap is 3.39 eV with the supercell's settings. These values leave out spin–orbit coupling, which narrows the ground state's gap by 0.09 eV. HSE06 can make a gap this wide too narrow, and both limits too hopeful. In our tests the limits were up to 0.7 eV too hopeful in main-group oxides and nitrides, and the gaps fell shortest in salts, while those of titanates and a tantalate were about right. The chemical potentials are bounded by the crystal's competing phases, calculated in our DFT code with r²SCAN at 0 K, and by O₂ at 1000 K and 1 bar, with free energies from CODATA and the NIST-JANAF tables. Any lower form of its own formula is ignored.", "p-type limit: 1.28 eV, counted from the valence-band top into the gap. With the Fermi level there, W on Y (3+) costs nothing. This is in the growth that favours p-type doping most, with chemical potentials, counted from the elements at 0 K, of −8.03 eV for Y, −7.54 eV for W and −1.10 eV for O, in equilibrium with O₂ gas at 1000 K and 1 bar and solid Y₂O₃ from the Materials Project.", "In that growth, with the Fermi level at the valence-band top, the formation energies, in the order in which the donors would pin it, are −3.84 eV for W on Y (3+), −2.17 eV for the O vacancy (2+), −4.77 eV for interstitial W (6+), −4.95 eV for W on O (8+), −2.87 eV for interstitial W (5+, spin 1/2), −3.18 eV for the WO₆ vacancy (6+), −1.42 eV for interstitial Y (3+), −3.01 eV for W on O (7+, spin 1/2), −1.99 eV for Y on O (5+), −0.58 eV for W on Y (2+, spin 1/2), −1.04 eV for the WO₆ vacancy (5+, spin 1/2), −0.80 eV for W on O (6+), 1.37 eV for W on O (5+, spin 1/2), 1.27 eV for Y on O (4+, spin 1/2), 4.32 eV for W on O (4+), 1.31 eV for the O vacancy (+, spin 1/2), 4.02 eV for Y on O (3+), 6.87 eV for W on O (3+, spin 1/2), 7.41 eV for Y on O (2+, spin 1/2), 9.89 eV for W on O (2+, spin 1), 5.06 eV for O on Y (+, spin 1), 12.30 eV for O on W (2+), 8.61 eV for O on W (+, spin 3/2), 11.44 eV for Y on O (+) and 13.13 eV for W on O (+, spin 1/2). Where a defect costs more at a greater charge, by these energies it never takes that charge with the Fermi level in the gap. W on Y (3+) has 6 O at 1.90 to 2.04 Å, where Y had 6 O at 2.18 to 2.42 Å.", "n-type limit: 0.69 eV, counted from the conduction-band bottom into the gap. With the Fermi level there, Y on W (3−) costs nothing. This is in the growth that favours n-type doping most, with chemical potentials, counted from the elements at 0 K, of −4.57 eV for Y, 0.00 eV for W and −3.46 eV for O, in equilibrium with elemental W and solid Y₂WO₆ from the Materials Project.", "In that growth, with the Fermi level at the conduction-band bottom, the formation energies, in the order in which the acceptors would pin it, are −2.07 eV for Y on W (3−), −0.58 eV for interstitial O (2−), 0.34 eV for the Y vacancy (3−), 1.36 eV for the W vacancy (6−), 3.83 eV for the W vacancy (5−, spin 1/2), 5.43 eV for O on W (6−), 7.34 eV for O on W (5−, spin 1/2), 4.41 eV for O on Y (3−), 3.28 eV for the Y vacancy (2−, spin 1/2), 8.91 eV for O on W (4−), 2.57 eV for interstitial O (−, spin 1/2), 6.91 eV for O on Y (2−, spin 1/2), 11.11 eV for O on W (3−, spin 1/2), 13.91 eV for O on W (2−, spin 1), 9.05 eV for O on Y (−) and 16.58 eV for O on W (−, spin 3/2). Y on W (3−) has 6 O at 2.24 Å, where W had 6 O at 1.94 Å.", "O on Y (3+), O on Y (2+), O on W (4+) and O on W (3+) are left out, since each doesn't hold that charge here, and takes electrons from the valence band or from distant atoms. O on Y (5−), O on Y (4−), O on W (8−), O on W (7−), Y on O (−), W on O (2−) and W on O (−) are left out, since each doesn't hold that charge here, and gives electrons to the conduction band or to distant atoms. Whether a defect holds a charge was tested only in PBEsol or r²SCAN, so a state that is left out might be held with the Fermi level between r²SCAN's band edge and HSE06's. One of the runs for each of O on Y (5−), O on W (6−) and O on W (8−) gave no usable energy, so a cheaper form may have been missed. A hole or an electron in a wide orbital that is made of a band's own states is taken to move with that band's edge from r²SCAN to HSE06. The formation energies above include that change, which is 3.02 eV for O on W (2+).", "A self-trapped electron in the perfect crystal, which isn't counted here, costs nothing with the Fermi level 0.87 eV below the conduction-band bottom, so by this method it pins the Fermi level there first."]}, "run_times": {"this_property": ["Our DFT code, r²SCAN single point (19 atoms, 54 k-points): 8 s on 4 vCPUs (Intel Xeon).", "Our DFT code, HSE06 single point with band energies (19 atoms, 3×3×3 k-mesh, bands at 4 k-points): 59 s on 16 vCPUs (AMD EPYC).", "Our DFT code, r²SCAN single point with band energies (19 atoms, 100 k-points, bands at 4 k-points): 12 s on 4 vCPUs (AMD EPYC).", "Our DFT code, r²SCAN DFPT Γ-point phonons, permittivity and Born charges with their ground state (19 atoms, 54 k-points, further k-points of its own for the field's response): 30 s on 16 vCPUs (AMD EPYC).", "pydefect, finite-size charge corrections, 137 runs: 1 to 3 s each on 4 vCPUs, summing to 4.9 min.", "Its runs, timed or not, include those on the perfect crystal, and any on an element, but not those behind its hull of competing phases."]}}